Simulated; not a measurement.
{"material": "amorphous SiO₂/largely crystalline HfO₂ with an oxide layer of 75% Ge and 25% Al", "family": "dipole layers between amorphous silica and largely crystalline hafnia", "design": {"dopant": "Ge", "codopant": "Al", "share": 25}, "added_cations_1e14_per_cm2": {"Al": 1.81, "Ge": 5.44}, "method": "Learned potentials made this structure. NEP89 quenched the two films, and PET-MAD relaxed them, and then, with every mass set to 25 u, melted the middle of the stack at 5000 K, held it at 3200 K for 4.5 ps, cooled it to 1400 K in 9 ps and then to 100 K, and relaxed it. r²SCAN at 500 eV (PAW, Γ point, dipole correction) then relaxed it for up to 12 steps, towards 0.12 eV/Å. Atoms tagged 0 stayed where the potentials put them, and those tagged 2 moved as one body. The undoped stacks' and crystalline oxides' values were calculated beforehand in the DFT code, with the same PAW files. A threshold shift is the vacuum step of a blank, which is the same stack with a layer of HfO₂, less this stack's.", "check_against_measurements": "This method missed its check: for six elements, differences between mean shifts were 0.32 V off, where 0.25 was allowed and predicting no change gives 0.44. That supports a large change's direction, and not its size. The other quantities are unchecked. Measured with Al alone, in other stacks: +40 mV for each 10¹⁴/cm² (Suarez-Segovia et al., IEEE Electron Device Letters), and +0.12 V for 0.56 nm of its oxide (Zheng et al., IEEE Transactions on Electron Devices, 2022). No measured shift was compared for Ge.", "limits": "There is no silicon channel, gate metal or fixed charge, and the layer was put at the interface by hand. The potentials have no explicit long-range electrostatics. PET-MAD's energies favour large dipoles more than r²SCAN's do, so it probably exaggerates differences between layers. The slab's free faces can set its gap. The melt's height is fixed by an assumed volume for each oxide, which the added thickness mostly repeats.", "note": "This is one small glass. Its step scatters from glass to glass by 0.6 to 1.2 V, depending on the layer, so only the mean of many is a prediction. A state's shares are as the DFT code divides it among the atoms, and another division would give other shares.", "zero_of_the_shifts": "The blank only adds HfO₂ to HfO₂, which should shift nothing, yet its vacuum step lies 0.26 ± 0.05 V from that of the stack with no layer, for an unknown cause. So the zero of these shifts is unsure by about that much, and those from the blank were mostly more negative than the measured ones.", "threshold_shift_of_all_cells_V": {"mean": 0.017, "standard_error": 0.077, "cells": 126, "mean_from_the_stack_with_no_layer": 0.277}, "r2SCAN": {"vacuum_step_hafnia_less_silica_eV": -2.439, "slab_gap_eV": 3.38, "highest_filled_state_shares": {"O": 0.96, "Si": 0.03, "Hf": 0.0, "Ge": 0.0, "Al": 0.01}, "lowest_empty_state_shares": {"O": 0.53, "Si": 0.0, "Hf": 0.12, "Ge": 0.33, "Al": 0.01}, "threshold_shift_V": 1.385, "largest_force_left_eV_per_angstrom": 0.101, "dopants": {"Al": {"effective_coordination_number": 4.38, "oxygen_bond_angstrom": 1.799, "share_of_its_oxygens_on_Si": 0.33, "share_of_its_oxygens_on_Hf": 0.56}, "Ge": {"effective_coordination_number": 4.02, "oxygen_bond_angstrom": 1.77, "share_of_its_oxygens_on_Si": 0.14, "share_of_its_oxygens_on_Hf": 0.77}}, "Si_O_Si_bridges": 42, "oxygens_on_one_Si": 12, "O_O_bonds": 0}, "structure_from_the_learned_potentials": {"cell_angstrom": [10.5, 10.5, 29.0], "elements": "O Si O O O Si Si Si Si O O Si O O Si O O Si O O O Si O O O O O Si Si Si O O O O O Si O Si O Si O O O Si Si O O O Si Si O O Si O Si O O O O O O Si O O Si O O O O O O Si Hf O O Hf O Hf O Hf O O Hf O Hf O O O O O Hf Hf Hf O O Hf O O O Hf O Hf O Hf O O O O Hf Hf Hf Hf O Hf O O O Hf O O O O O Hf O Hf O O O O Hf O O O O Hf O O O O O Hf O O Ge Ge Ge O O O O O O O O O O Al Ge O O Ge O Al O O Ge", "tags": "00010110100001111010110111100011010001011100000110011110100001100101011122221121112222111111222122112222111122111222211221212211111221112122221111111111111111111111111", "positions_angstrom": [[9.705, 2.914, 5.293], [5.353, 4.503, 6.704], [2.316, 9.972, 5.818], [4.93, 4.226, 10.883], [0.91, 6.389, 7.633], [8.525, 5.993, 11.792], [5.525, 8.989, 10.782], [0.956, 6.766, 6.034], [0.491, 7.434, 11.435], [6.154, 0.969, 7.899], [7.594, 1.298, 5.731], [10.492, 2.656, 8.443], [0.578, 3.699, 7.348], [6.472, 8.68, 9.488], [5.381, 2.676, 10.634], [1.088, 7.036, 9.956], [1.972, 9.95, 10.323], [9.18, 1.547, 6.069], [5.26, 0.016, 10.349], [6.654, 5.392, 6.324], [2.571, 2.724, 12.845], [2.721, 9.129, 11.542], [1.204, 1.643, 8.821], [0.942, 4.322, 18.327], [8.812, 1.782, 15.569], [6.291, 8.655, 12.149], [6.955, 2.596, 10.17], [7.882, 5.614, 7.33], [3.874, 9.891, 6.354], [2.011, 6.292, 8.819], [7.941, 3.864, 14.262], [5.676, 6.398, 9.77], [5.508, 2.968, 6.187], [4.789, 4.0, 14.111], [10.183, 0.298, 5.72], [0.75, 9.684, 6.283], [4.953, 0.424, 5.652], [7.067, 7.2, 9.406], [9.308, 1.839, 7.668], [4.102, 2.695, 13.259], [9.924, 0.179, 10.091], [5.143, 2.128, 12.155], [0.666, 5.363, 5.211], [6.073, 1.426, 6.334], [3.725, 6.947, 6.516], [9.153, 5.271, 6.485], [5.13, 4.514, 8.325], [2.898, 5.196, 9.681], [8.122, 3.694, 9.899], [10.303, 4.247, 6.026], [4.221, 5.457, 6.059], [9.686, 3.267, 9.693], [0.858, 0.089, 9.306], [8.218, 0.035, 12.365], [4.562, 5.2, 9.648], [3.804, 10.355, 7.918], [0.319, 0.632, 12.478], [2.442, 7.147, 5.58], [4.506, 8.368, 6.279], [0.769, 9.697, 7.916], [0.193, 8.203, 5.817], [9.279, 3.268, 14.944], [4.021, 8.379, 10.884], [7.91, 7.113, 7.98], [4.909, 0.551, 8.868], [1.828, 7.936, 12.204], [7.689, 4.542, 8.551], [4.441, 2.033, 9.464], [3.37, 6.848, 8.113], [3.173, 10.069, 12.78], [8.185, 4.505, 11.278], [9.716, 10.29, 11.695], [1.001, 6.591, 23.35], [0.993, 2.589, 21.782], [1.001, 5.114, 21.967], [4.499, 1.337, 23.363], [9.699, 4.216, 16.188], [3.715, 10.154, 14.65], [2.751, 5.441, 23.783], [10.04, 5.695, 17.413], [7.848, 3.018, 18.049], [0.646, 1.52, 17.815], [6.249, 4.0, 22.256], [6.251, 0.189, 23.789], [0.998, 1.334, 23.362], [7.997, 10.368, 21.968], [6.199, 4.324, 16.31], [2.739, 3.652, 20.092], [1.024, 9.462, 18.401], [7.792, 8.44, 17.613], [6.534, 4.692, 18.285], [4.6, 2.235, 19.766], [8.0, 6.59, 23.353], [4.496, 7.838, 21.775], [0.999, 10.369, 21.961], [6.566, 5.2, 14.382], [2.748, 2.631, 23.737], [7.994, 2.591, 21.777], [3.036, 1.106, 19.353], [0.836, 2.732, 19.632], [6.252, 7.88, 23.73], [7.998, 1.339, 23.361], [4.5, 10.365, 21.974], [2.749, 3.999, 22.261], [8.158, 5.809, 18.186], [3.078, 0.294, 16.839], [10.487, 3.036, 13.964], [9.967, 1.169, 20.025], [6.249, 9.252, 22.258], [9.748, 9.255, 22.247], [4.748, 2.975, 16.093], [2.834, 4.862, 18.335], [6.4, 3.724, 20.122], [4.5, 6.585, 23.358], [2.743, 7.883, 23.728], [9.742, 2.635, 23.739], [7.995, 7.84, 21.768], [1.21, 7.661, 19.585], [2.89, 6.415, 19.695], [9.75, 5.446, 23.781], [4.498, 5.114, 21.967], [9.606, 7.094, 16.1], [9.75, 7.886, 23.718], [4.602, 7.78, 19.719], [4.496, 2.587, 21.778], [2.748, 9.251, 22.253], [5.945, 6.406, 19.22], [10.018, 6.734, 19.347], [6.704, 6.773, 15.589], [6.28, 8.807, 20.115], [7.948, 7.619, 19.372], [9.75, 0.191, 23.778], [6.25, 5.439, 23.781], [9.488, 9.106, 19.94], [2.72, 3.114, 16.616], [8.001, 2.074, 19.831], [2.745, 0.189, 23.782], [6.03, 1.516, 16.646], [7.999, 5.118, 21.965], [1.002, 7.84, 21.764], [6.246, 2.632, 23.732], [9.747, 4.003, 22.262], [4.61, 3.611, 18.216], [2.832, 9.056, 20.145], [8.035, 7.834, 15.944], [3.07, 7.419, 16.708], [10.037, 10.413, 18.79], [1.551, 6.793, 17.541], [4.212, 1.699, 14.589], [6.233, 1.161, 19.766], [7.548, 6.269, 13.029], [5.663, 9.993, 14.339], [3.093, 8.314, 15.27], [3.891, 5.896, 16.901], [8.46, 0.51, 18.105], [10.131, 6.19, 12.039], [9.656, 3.636, 20.176], [2.805, 10.071, 18.501], [1.86, 1.563, 16.497], [1.636, 0.956, 14.881], [8.192, 9.018, 14.654], [7.737, 1.639, 16.891], [9.971, 8.682, 11.614], [1.112, 1.863, 13.392], [3.776, 8.543, 17.951], [8.168, 6.941, 10.528], [7.102, 9.598, 13.396]]}, "structure_after_r2SCAN": {"cell_angstrom": [10.5, 10.5, 29.0], "elements": "O Si O O O Si Si Si Si O O Si O O Si O O Si O O O Si O O O O O Si Si Si O O O O O Si O Si O Si O O O Si Si O O O Si Si O O Si O Si O O O O O O Si O O Si O O O O O O Si Hf O O Hf O Hf O Hf O O Hf O Hf O O O O O Hf Hf Hf O O Hf O O O Hf O Hf O Hf O O O O Hf Hf Hf Hf O Hf O O O Hf O O O O O Hf O Hf O O O O Hf O O O O Hf O O O O O Hf O O Ge Ge Ge O O O O O O O O O O Al Ge O O Ge O Al O O Ge", "tags": "00010110100001111010110111100011010001011100000110011110100001100101011122221121112222111111222122112222111122111222211221212211111221112122221111111111111111111111111", "positions_angstrom": [[9.705, 2.914, 5.293], [5.353, 4.503, 6.704], [2.316, 9.972, 5.818], [4.964, 4.204, 10.872], [0.91, 6.389, 7.633], [8.594, 6.006, 11.748], [5.578, 8.983, 10.755], [0.956, 6.766, 6.034], [0.552, 7.43, 11.436], [6.154, 0.969, 7.899], [7.594, 1.298, 5.731], [10.492, 2.656, 8.443], [0.578, 3.699, 7.348], [6.513, 8.682, 9.463], [5.447, 2.67, 10.59], [1.112, 7.059, 9.948], [2.038, 9.936, 10.288], [9.18, 1.547, 6.069], [5.263, 0.001, 10.341], [6.654, 5.392, 6.324], [2.828, 2.673, 12.828], [2.801, 9.111, 11.491], [1.204, 1.643, 8.821], [1.383, 4.26, 18.228], [9.123, 1.767, 15.393], [6.39, 8.664, 12.102], [7.006, 2.584, 10.11], [7.882, 5.614, 7.33], [3.874, 9.891, 6.354], [2.011, 6.292, 8.819], [8.302, 3.949, 14.168], [5.715, 6.387, 9.786], [5.508, 2.968, 6.187], [5.09, 3.907, 14.095], [10.183, 0.298, 5.72], [0.75, 9.684, 6.283], [4.953, 0.424, 5.652], [7.096, 7.198, 9.401], [9.308, 1.839, 7.668], [4.354, 2.639, 13.237], [9.983, 0.161, 10.1], [5.357, 2.082, 12.11], [0.666, 5.363, 5.211], [6.073, 1.426, 6.334], [3.725, 6.947, 6.516], [9.153, 5.271, 6.485], [5.13, 4.514, 8.325], [2.913, 5.213, 9.698], [8.147, 3.706, 9.882], [10.303, 4.247, 6.026], [4.221, 5.457, 6.059], [9.714, 3.291, 9.696], [0.9, 0.083, 9.29], [8.356, 0.05, 12.385], [4.58, 5.201, 9.653], [3.804, 10.355, 7.918], [0.493, 0.591, 12.452], [2.442, 7.147, 5.58], [4.506, 8.368, 6.279], [0.769, 9.697, 7.916], [0.193, 8.203, 5.817], [9.612, 3.269, 14.822], [4.091, 8.331, 10.856], [7.91, 7.113, 7.98], [4.909, 0.551, 8.868], [1.9, 7.94, 12.183], [7.689, 4.542, 8.551], [4.452, 2.03, 9.47], [3.37, 6.848, 8.113], [3.328, 10.044, 12.712], [8.183, 4.523, 11.266], [9.838, 10.287, 11.7], [1.476, 6.488, 23.23], [1.467, 2.486, 21.662], [1.475, 5.011, 21.846], [4.974, 1.234, 23.242], [10.103, 4.128, 16.106], [3.955, 10.07, 14.553], [3.225, 5.338, 23.662], [10.474, 5.629, 17.287], [8.265, 2.918, 17.927], [1.054, 1.439, 17.747], [6.723, 3.898, 22.136], [6.725, 0.086, 23.668], [1.472, 1.231, 23.242], [8.471, 10.265, 21.848], [6.605, 4.173, 16.22], [3.196, 3.544, 19.976], [1.471, 9.387, 18.296], [8.243, 8.367, 17.536], [6.984, 4.61, 18.16], [5.075, 2.135, 19.651], [8.474, 6.487, 23.232], [4.97, 7.735, 21.654], [1.474, 10.266, 21.84], [6.834, 5.163, 14.353], [3.222, 2.528, 23.616], [8.469, 2.488, 21.656], [3.551, 0.989, 19.201], [1.271, 2.664, 19.518], [6.726, 7.777, 23.61], [8.473, 1.236, 23.24], [4.974, 10.262, 21.853], [3.224, 3.896, 22.14], [8.619, 5.714, 18.109], [3.428, 0.186, 16.696], [10.783, 3.049, 13.803], [10.412, 1.082, 19.938], [6.723, 9.149, 22.138], [10.223, 9.152, 22.126], [5.152, 2.832, 16.029], [3.281, 4.756, 18.226], [6.868, 3.628, 20.005], [4.974, 6.482, 23.237], [3.217, 7.78, 23.607], [10.216, 2.532, 23.618], [8.469, 7.737, 21.647], [1.667, 7.577, 19.455], [3.35, 6.327, 19.568], [10.225, 5.342, 23.66], [4.973, 5.011, 21.847], [9.979, 7.011, 15.976], [10.224, 7.783, 23.597], [5.066, 7.688, 19.589], [4.97, 2.484, 21.657], [3.222, 9.148, 22.132], [6.394, 6.304, 19.123], [10.477, 6.656, 19.242], [7.072, 6.651, 15.655], [6.735, 8.712, 20.009], [8.41, 7.522, 19.269], [10.225, 0.088, 23.658], [6.724, 5.336, 23.66], [9.952, 9.027, 19.835], [3.133, 3.003, 16.596], [8.452, 1.979, 19.709], [3.219, 0.086, 23.661], [6.428, 1.382, 16.584], [8.473, 5.015, 21.845], [1.476, 7.737, 21.644], [6.72, 2.528, 23.611], [10.222, 3.9, 22.141], [5.06, 3.528, 18.123], [3.298, 8.966, 20.023], [8.402, 7.753, 15.864], [3.484, 7.316, 16.581], [10.488, 10.34, 18.681], [1.969, 6.733, 17.421], [4.484, 1.61, 14.539], [6.7, 1.058, 19.684], [7.656, 6.342, 13.006], [5.895, 9.903, 14.34], [3.427, 8.196, 15.138], [4.313, 5.795, 16.769], [8.924, 0.437, 17.974], [10.198, 6.171, 12.014], [10.106, 3.563, 20.058], [3.252, 9.966, 18.367], [2.229, 1.49, 16.407], [1.876, 0.916, 14.816], [8.426, 8.936, 14.574], [8.143, 1.54, 16.772], [10.036, 8.672, 11.65], [1.361, 1.808, 13.312], [4.212, 8.441, 17.814], [8.234, 6.957, 10.496], [7.291, 9.52, 13.348]]}, "run_times": ["melt and quench of 2 cells with the learned potential PET-MAD, 64 runs (167 atoms): 1,915 to 5,042 s each on 4 vCPUs (AMD EPYC, Intel Xeon).", "r²SCAN relaxation, 128 runs (167 atoms): 102 to 1,306 s each on 16 vCPUs (AMD EPYC, Intel Xeon).", "HSE06 single point, 4 runs (167 atoms): 376 to 426 s each on 16 vCPUs (AMD EPYC)."]}